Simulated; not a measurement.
{"formula": "TaTe2", "space_group": "P6_3/mmc", "property": "electric field gradients and quadrupole couplings", "method": {"name": "r²SCAN+rVV10", "program": "dft", "known_error": "In our tests on 74 crystals, none a known magnet or with a U, 83 quadrupole couplings lay typically 10% from the measured ones, but small ones can be far off, and in four salts with nearly degenerate d orbitals Fe's Mössbauer splittings were mostly 1.6 to 3 times too large."}, "notes": ["The gradients are for atoms at rest. Vzz is the tensor's principal value of largest size. A coupling is the size of eQVzz/h, for the isotope's tabulated quadrupole moment Q (Stone, IAEA, INDC(NDS)-0833, 2021).", "Spin–orbit coupling is left out, which can move the gradients at and beside Ta and Te. In our tests it moved some heavy elements' by next to nothing, and Bi's in Bi₂Se₃ by over half.", "The gradients are those of the magnetic state, whose order, uneven filling of the orbitals or slight distortion can give a site a gradient or an asymmetry that the structure's symmetry forbids. Where it makes a site's atoms differ, the largest is given. An NQR line leaves out the hyperfine field of that order, which would split it.", "The remaining notes are on the crystal's structure and ground state.", "The magnetic orders were compared without spin–orbit coupling, which is strong on Ta, and can change which is lowest.", "r²SCAN+rVV10 can give a metal moments that are too large, or that the real one lacks, and can choose the wrong order."], "caution": "Some of these results are doubtful; see the notes after them.", "structure": {"cell": {"a": 3.692, "c": 14.027}, "sites": [["Ta", "2b", 0, 0, 0.25], ["Te", "4f", "1/3", "2/3", 0.1206]], "relaxed_in": "r²SCAN+rVV10", "starting_structure": "a calculated one from the Alexandria database"}, "values": {"sites": {"Ta": {"Vzz_1e21_V_per_m2": -20.1, "asymmetry": 0.0, "Vzz_axis": "along c", "isotope": "181Ta", "quadrupole_coupling_size_MHz": 1537, "highest_NQR_line_MHz": 329}, "Te": {"Vzz_1e21_V_per_m2": -11.1, "asymmetry": 0.0}}}, "ground_state": {"method": "r²SCAN+rVV10", "program": "dft", "energy_above_hull_meV_per_atom": 26, "magnetic_order": "antiferromagnetic", "kind_of_order_is_decided_in_this_method": false}, "notes_on_the_results": {"notes": ["By Löwdin's projections, Ta's d orbitals hold 4.05 electrons, and dxy + dx²−y² − (dxz + dyz)/2 − dz² is −0.10, with z along the axis of Vzz. These counts move charge from anions to cations, so they compare only between sites with like neighbours, and to about 0.03 electron. A positive imbalance makes Vzz more positive, but uneven p orbitals, which aren't counted, often outweigh it.", "At Te, a coarser mesh of k-points may change the gradient by up to a quarter, or by 0.04 × 10²¹ V/m² where it is small.", "The remaining notes are on the crystal's structure and ground state.", "The crystal lies 26 meV per atom above another structure of this formula, one from the Materials Project in space group C2/m.", "The magnetic order is undecided, since the lowest states are too close to rank with confidence."]}, "run_times": {"this_property": ["r²SCAN+rVV10 single point with electric field gradients, 2 runs (6 atoms, spin-polarised): 50 s (1,445 k-points) and 74 s (2,904 k-points) on 16 vCPUs (AMD EPYC).", "r²SCAN+rVV10 single point (6 atoms, 784 k-points, spin-polarised): 70 s on 4 vCPUs (AMD EPYC).", "Together these used 38 vCPU-minutes."]}}